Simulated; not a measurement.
{"formula": "Ni14IrGa", "space_group": "Amm2", "property": "magnetic ground state among collinear orders", "method": {"name": "r²SCAN", "program": "dft", "known_error": "On metals of V to Ni other than oxides and halides in our tests, it told rightly whether a magnet has a net moment or is an antiferromagnet in 82 of 96, made strong magnets' net moments 14% too large on average, and gave moments to 13 of 22 that have no magnetic order. Its competing phases and elements may have used any of our builds. Put on one zero, their energies agreed within 0.13 meV per atom in nine of ten, but about one magnetic run in fifty ended in another state."}, "notes": ["The moments are spins alone, and a site's is that within a sphere whose radius is about 0.4 of its atom's shortest bond.", "A label such as Ni1 counts that element's sites, in the structure's order.", "The values with spin–orbit coupling rest on a further run, with no atom moved and the spins started along c. All the others leave it out.", "Moments that are too large can reverse the polarisation's sign, as they do in iron.", "In our tests r²SCAN made most magnetic metals' net moments too large, a few by over half. A weak moment can be several times too large, and even a large one may not be real."], "caution": "Some of these results are doubtful; see the notes after them.", "structure": {"cell": {"a": 8.147, "b": 4.98, "c": 8.681}, "sites": [["Ni", "2a", 0, 0, 0.0005], ["Ni", "2a", 0, 0, 0.5], ["Ni", "4c", 0.2454, 0, 0.1653], ["Ni", "4c", 0.2464, 0, 0.6662], ["Ni", "4d", 0, 0.2505, 0.7493], ["Ni", "4e", 0.5, 0.2487, 0.0815], ["Ni", "8f", 0.2444, 0.2489, 0.9174], ["Ir", "2b", 0.5, 0, 0.3307], ["Ga", "2b", 0.5, 0, 0.8311]], "relaxed_in": "r²SCAN", "starting_structure": "a calculated one from the Alexandria database"}, "values": {"magnetic_order": "ferromagnetic", "kind_of_order_is_decided_in_this_method": true, "net_moment_μB_per_formula_unit": 9.98, "magnetisation_T": 0.66, "site_moments_μB": {"Ni1": 0.71, "Ni2": 0.82, "Ni3": 0.8, "Ni4": 0.77, "Ni5": 0.82, "Ni6": 0.59, "Ni7": 0.74, "Ir": 0.42}, "spin_polarisation_at_fermi_level_percent": -64, "with_spin_orbit": {"sizes_of_spin_moments_μB": {"Ni": {"from": 0.58, "to": 0.83}, "Ir": 0.4}, "net_spin_moment_μB_per_formula_unit": 9.92}, "without_it_on_the_same_k_points": {"sizes_of_spin_moments_μB": {"Ni": {"from": 0.59, "to": 0.83}, "Ir": 0.42}, "net_spin_moment_μB_per_formula_unit": 10.0}, "list_of_orders": [{"order": "parallel spins", "energy_meV_per_magnetic_atom": 0}, {"order": "spins opposed in none of the Ni1–Ni7 pairs at 2.45 Å, none of the Ni1–Ni3 pairs at 2.46 Å and all of the Ni5–Ni7 pairs at 2.47 Å (0.1 μB on Ir)", "energy_meV_per_magnetic_atom": 46}, {"order": "spins opposed in none of the Ni1–Ni7 pairs at 2.45 Å, all of the Ni1–Ni3 pairs at 2.46 Å and none of the Ni5–Ni7 pairs at 2.47 Å (0.4 to 0.8 μB on Ni and 0.2 μB on Ir)", "energy_meV_per_magnetic_atom": 48}, {"order": "spins opposed in all of the Ni1–Ni7 pairs at 2.45 Å, none of the Ni1–Ni3 pairs at 2.46 Å and all of the Ni5–Ni7 pairs at 2.47 Å (0.3 to 0.7 μB on Ni and 0.1 μB on Ir)", "energy_meV_per_magnetic_atom": 57}]}, "ground_state": {"method": "r²SCAN", "program": "dft", "energy_above_hull_meV_per_atom": 38}, "notes_on_the_results": {"notes": ["By their coarse meshes of k-points, the list's energies can be several meV off.", "The polarisation is averaged over about 0.1 eV, and is negative since it favours the minority spin.", "This is the lowest state found from 52 collinear starts. The list's distances and energies, per Ni or Ir atom, are from rougher runs with fewer k-points, on the structure relaxed from parallel spins. With the two compared states relaxed and with the full k-points, the best other state lies 45 meV per Ni or Ir atom higher. The list leaves out the state without moments, which lies at +80."]}}